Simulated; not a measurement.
{"formula": "NiCrSe4", "space_group": "C2/m", "property": "magnetic ground state among collinear orders", "method": {"name": "r²SCAN+rVV10", "program": "dft", "known_error": "On metals of V to Ni other than oxides and halides in our tests, it told rightly whether a magnet has a net moment or is an antiferromagnet in 82 of 96, made strong magnets' net moments 14% too large on average, and gave moments to 13 of 22 that have no magnetic order. Its competing phases and elements may have used any of our builds. Put on one zero, their energies agreed within 0.13 meV per atom in nine of ten, but about one magnetic run in fifty ended in another state."}, "notes": ["The moments are spins alone, and a site's is that within a sphere whose radius is about 0.4 of its atom's shortest bond.", "A label such as Se1 counts that element's sites, in the structure's order.", "Plain r²SCAN's moments in the antiferromagnetic metals that we tested were about right where the measured ones are large, but 1 to 2 μB too high where those are about 2 μB or less. Plain r²SCAN also gives moments, small or large, to many metals that have no magnetic order.", "Without a U, r²SCAN+rVV10 can turn an insulating sulfide or selenide with moments into a metal, as r²SCAN did GaV₄S₈ in our tests, though most such metals had no gap in HSE06 either."], "caution": "Some of these results are doubtful; see the notes after them.", "values": {"magnetic_order": "antiferromagnetic", "kind_of_order_is_decided_in_this_method": true, "net_moment_μB_per_formula_unit": 0.0, "site_moments_μB": {"Cr": [2.66, -2.66], "Se1": [0.14, -0.14], "Se2": [0.04, -0.04]}, "list_of_orders": [{"order": "the ground state's order (spins opposed in none of the Cr–Cr pairs at 3.55 Å, all at 6.16 Å and all at 6.41 Å)", "energy_meV_per_magnetic_atom": -15.4}, {"order": "parallel spins", "energy_meV_per_magnetic_atom": 0}, {"order": "spins opposed in none of the Cr–Cr pairs at 3.55 Å, none at 6.16 Å and half at 6.41 Å", "energy_meV_per_magnetic_atom": 0.2}, {"order": "spins opposed in none of the Cr–Cr pairs at 3.55 Å, all at 6.16 Å and none at 6.41 Å", "energy_meV_per_magnetic_atom": 2.2}, {"order": "spins opposed in all of the Cr–Cr pairs at 3.55 Å, none at 6.16 Å and half at 6.41 Å", "energy_meV_per_magnetic_atom": 12.6}]}, "structure": {"cell": {"a": 12.417, "b": 3.531, "c": 6.151, "beta": 119.59}, "sites": [["Ni", "2a", 0, 0, 0], ["Cr", "2d", 0, 0.5, 0.5], ["Se", "4i", 0.125, 0, 0.4492], ["Se", "4i", 0.38, 0, 0.0364]], "relaxed_in": "r²SCAN+rVV10", "starting_structure": "a calculated one from the Alexandria database"}, "ground_state": {"method": "r²SCAN+rVV10", "program": "dft", "energy_above_hull_meV_per_atom": 51}, "notes_on_the_results": {"notes": ["By their coarse meshes of k-points, the list's energies can be several meV off.", "Spins are parallel out to 3.53 Å, and opposed in all of the Cr–Cr pairs at 6.15 Å and in half at 6.46 Å. The spins form alternating (001) layers, 5.3 Å apart.", "This is the lowest state found from 14 collinear starts. The list's distances and energies, per Cr, are from rougher runs with fewer k-points, on the structure relaxed from parallel spins. With the two compared states relaxed and with the full k-points, this state lies 19.7 meV per Cr below parallel spins. The list leaves out further states, from +14.2 up."]}}